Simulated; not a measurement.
{"fragment": "C2", "formula": "C2", "face": "Mo(111)", "about": "Part of a network of reactions for the thermal atomic layer deposition of Mo on itself. The slab was cut from the crystal at rev-vdW-DF2's lattice (a = 3.149 Å), and is 9.7 Å thick, with its lowest 50% of atoms held. In rev-vdW-DF2 its surface energy is 8% above that of the lowest face that was tried, (110). In rev-vdW-DF2's tests of this slab with Cl, CO and an adatom, a finer k-mesh than the energies' moved an energy of adsorption by up to 0.03 eV (1.5%), a wider cell (where the site was the same) by 0.010 eV (0.6%), and more held layers by 0.06 eV (3.7%), where the percentages are of those energies' mean size.", "method": "Plane-wave PAW DFT. rev-vdW-DF2 made the structures and vibrations, from starts that learned potentials proposed, and r²SCAN+rVV10, optB88-vdW and RPBE are single points on those structures. optB88-vdW is close kin to rev-vdW-DF2, so their agreement shows little, and RPBE has no dispersion, so it binds large fragments too weakly. A star marks what is adsorbed. Each fragment is alone in its cell on a clean face, where a film that grows is crowded and rough. Energies are electronic, with no zero-point energy unless they say so. The slab is Mo84, with its lowest 42 atoms held, in a cell of 1.20 nm² by 22.5 Å, with a dipole correction. Its k-mesh is 2×2 shifted for structures and 3×3 shifted for energies, which are extrapolated from a Gaussian smearing of 0.2 eV. Each energy had a search for lower electronic states. rev-vdW-DF2's also tested for a magnet, and the other methods have spin only where it found one. Free molecules and solids were relaxed in rev-vdW-DF2 too, in cells and meshes of their own, and each method has one cutoff for them and the slab. Atoms count as bonded within 1.22 times the sum of their covalent radii plus 0.1 Å, and hollows of different stacking aren't told apart. Wavenumbers are with the slab held still, so by the reduced mass the stretch of a bond to one of its atoms is too low, by up to about half where that atom is much the lighter.", "search": "The learned potential PET-MAD relaxed 40 starts, which were made by docking it at random sites. It then tried 16 changes to the lowest. Another learned potential relaxed 48 more starts. DFT relaxed 2 of the proposed structures.", "known_errors": ["Against 9 binding energies of H, O and small molecules on Ru, Rh and Ir, derived from measurements, the mean absolute error was 0.33 eV (29% of the mean size) in rev-vdW-DF2, 0.49 (43%) in r²SCAN+rVV10, 0.33 (29%) in optB88-vdW and 0.29 (25%) in RPBE. In rev-vdW-DF2, all of them were too strong. RPBE's error is mostly that of NH₃ and two alkanes, which it binds too weakly or not at all. In rev-vdW-DF2, 7 differences between them of over 0.2 eV (0.61 on average) were 25% off, and 100% had the right sign. So rev-vdW-DF2 missed our pass mark (0.2 eV and 25%, with differences under 50% off and 85% right in sign). Trends between faces are barely tested. No measured case had a halogen, a precursor or a large ligand, or was on Mo or a compound.", "No measured case had B, Si, P, a bare cluster or a C–C scission, and the error in an energy of formation grows with each atom.", "A random 75 early fragments were searched again, about three times as hard and from another seed. In rev-vdW-DF2 that found a state over 0.1 eV lower (3% of a mean formation energy) in 6 of them, by at most 0.8 eV. The larger ones among them had had about 50 to 65 starts on PET-MAD, where later ones have 112."], "formation_energy_eV": {"reaction": "2 CH4(g) → C2* + 4 H2(g)", "rev-vdW-DF2": 1.52, "r²SCAN+rVV10": 1.73, "optB88-vdW": 1.65, "RPBE": 2.21, "range": "0.69 eV, 39% of their mean size (0.21 eV without RPBE)", "signs": "agree"}, "formation_energy_per_atom_eV": {"rev-vdW-DF2": 0.76, "r²SCAN+rVV10": 0.86, "optB88-vdW": 0.82, "RPBE": 1.11}, "in_rev-vdW-DF2": {"bonded": "C to 4 Mo (×2)", "bonds_to_the_slab_Å": {"C1–Mo(s)": [2.21, 2.21, 2.23, 2.25], "C2–Mo(s)": [2.21, 2.21, 2.23, 2.25]}, "own_bonds_Å": {"C1–C2": 1.41}, "bader_charge_e": -1.67, "bader_charges_e": {"C1": -0.83, "C2": -0.83}, "work_function_eV": {"clean": 4.27, "with_it": 4.34}, "d_band_centre_of_the_bonded_atoms_when_clean_eV": -0.17, "largest_move_of_a_slab_atom_Å": 0.13, "wavenumbers_cm-1": "321 362 415 420 492 1119", "structure_Å": "C1 0.00 0.00 0.52; C2 -1.33 -0.46 0.52; Mo(s) -0.51 -0.66 -1.55; Mo(s) 1.22 1.42 -0.66; Mo(s) -1.35 1.74 0.05; Mo(s) 1.87 -1.08 0.04; Mo(s) -3.17 -0.10 -0.67; Mo(s) -2.13 -2.47 0.03"}, "run_times": ["a search for a fragment's poses with the learned potential PET-MAD (86 atoms): 252 s on 16 vCPUs (Intel Xeon).", "relaxations with a learned potential, and not DFT (86 atoms): 6 s on one shared H100.", "rev-vdW-DF2 relaxation of a slab, 3 runs (84 to 86 atoms): 71 to 102 s each on 16 vCPUs (AMD EPYC, Intel Xeon).", "rev-vdW-DF2 single point on a slab, with a search for lower electronic states, 3 runs (84 to 86 atoms): 91 to 870 s each on 16 vCPUs (AMD EPYC, Intel Xeon).", "r²SCAN+rVV10 single point on a slab, with a search for lower electronic states, 2 runs (84 to 86 atoms): 182 to 209 s each on 16 vCPUs (AMD EPYC).", "optB88-vdW single point on a slab, with a search for lower electronic states, 2 runs (84 to 86 atoms): 89 to 125 s each on 16 vCPUs (AMD EPYC, Intel Xeon).", "RPBE single point on a slab, with a search for lower electronic states, 2 runs (84 to 86 atoms): 43 to 93 s each on 16 vCPUs (AMD EPYC).", "rev-vdW-DF2 force constants of an adsorbate by finite differences in the DFT code (86 atoms): 1,005 s on 16 vCPUs (Intel Xeon)."]}